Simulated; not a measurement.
{"formula": "InHf5S8", "space_group": "C2/m", "property": "relaxed structure and formation energy", "method": {"name": "r²SCAN", "program": "dft", "known_error": "On compounds other than oxides and halides in our tests, it missed measured formation enthalpies by 0.06 eV per atom and volumes by 1.6% on average. Its competing phases and elements may have used any of our builds. Put on one zero, their energies agreed within 0.13 meV per atom in nine of ten, but about one magnetic run in fifty ended in another state."}, "notes": ["A learned potential took the relaxation's first steps, and DFT finished it. No distortion of lower symmetry was looked for, except any that an order of spins or orbitals brings, so the crystal may be unstable against one.", "The values with spin–orbit coupling rest on a further run, with no atom moved. All the others leave it out.", "The hull is built from a list of measured and predicted phases of these elements, in the same method. Most of those were relaxed by a learned potential and then loosely by DFT, which in a few left the potential's cell as it was.", "In our tests the cohesive energies of 22 transition metals missed by 0.4 eV per atom on average, and a compound carries its elements' errors in proportion.", "The states at the Fermi level are averaged over about 0.1 eV.", "A label such as Hf1 counts that element's sites, in the structure's order."], "values": {"formation_energy_eV_per_atom": -1.583, "energy_above_hull_meV_per_atom": 67, "cohesive_energy_eV_per_atom": 5.71, "band_gap_eV": 0.0, "states_at_fermi_level_per_eV_per_atom": 0.51, "unenhanced_sommerfeld_coefficient_mJ_per_K2_per_mol_of_atoms": 1.21, "density_g_per_cm3": 7.01, "volume_Å3_per_atom": 21.39, "magnetic_order": "none", "formation_energy_with_spin_orbit_eV_per_atom": -1.579, "band_gap_with_spin_orbit_eV": 0.0, "states_at_fermi_level_with_spin_orbit_per_eV_per_atom": 0.51, "dimensions_of_bonding": 3, "is_polar": false, "nearest_neighbours_Å": {"Hf–S": 2.52, "In–S": 3.47}, "neighbours": {"In": "10 S (4 at 3.47, 4 at 3.62 and 2 at 3.77 Å) and 2 In at 3.56 Å", "Hf1": "6 S (4 at 2.54 and 2 at 2.55 Å) [HfS₆ octahedron]", "Hf2": "6 S at 2.54 to 2.61 Å and 7 Hf at 3.25 to 3.59 Å [HfS₆ octahedron, angles 85 to 95°]", "Hf3": "6 S at 2.52 to 2.62 Å and 3 Hf (1 at 3.25 and 2 at 3.40 Å) [HfS₆ octahedron, angles 85 to 95°]", "S1": "4 Hf (2 at 2.54, 1 at 2.59 and 1 at 2.60 Å) and 1 In at 3.77 Å", "S2": "5 Hf (1 at 2.56, 2 at 2.61 and 2 at 2.62 Å)", "S3 and S4": "3 Hf at 2.52 to 2.55 Å and 2 In at 3.47 to 3.62 Å"}, "lowest_mixture_of_other_formulas": [{"formula": "Hf5S8", "space_group": "R-3m", "share_of_atoms": 0.929, "formation_energy_eV_per_atom": -1.776, "structure_is_by_analogy": true}, {"formula": "In", "share_of_atoms": 0.071}], "energy_above_that_mixture_meV_per_atom": 67}, "structure": {"cell": {"a": 18.459, "b": 3.556, "c": 9.414, "beta": 104.28}, "sites": [["In", "2a", 0, 0, 0], ["Hf", "2d", 0, 0.5, 0.5], ["Hf", "4i", 0.1679, 0, 0.4931], ["Hf", "4i", 0.2063, 0, 0.8493], ["S", "4i", 0.0766, 0, 0.6638], ["S", "4i", 0.2581, 0, 0.3256], ["S", "4i", 0.3391, 0, 0.0024], ["S", "4i", 0.4105, 0, 0.6677]], "relaxed_in": "r²SCAN", "before_relaxation": {"source": "a guess, made by putting other elements into another crystal's structure, and relaxing or resizing it with learned potentials", "space_group": "C2/m", "cell": {"a": 18.5, "b": 3.564, "c": 9.369, "beta": 104.41}, "sites": [["In", "2a", 0, 0, 0], ["Hf", "2d", 0, 0.5, 0.5], ["Hf", "4i", 0.1671, 0, 0.4934], ["Hf", "4i", 0.2069, 0, 0.849], ["S", "4i", 0.0761, 0, 0.6649], ["S", "4i", 0.2578, 0, 0.3253], ["S", "4i", 0.3389, 0, 0.0043], ["S", "4i", 0.411, 0, 0.6684]]}}, "notes_on_the_results": {"notes": ["Through its 10 S, In shares faces with 2 In and 2 Hf, edges with 6 Hf, and corners with 14 Hf. Through its 6 S, Hf1 shares edges with 4 In and 6 Hf, and corners with 4 Hf (Hf–S–Hf 134°). Through its 6 S, Hf2 shares a face with 1 Hf, edges with 1 In and 6 Hf, and corners with 3 In and 4 Hf (Hf–S–Hf 134 to 135°). Through its 6 S, Hf3 shares faces with 1 In and 1 Hf, edges with 4 Hf, and corners with 4 In and 6 Hf (Hf–S–Hf 134 to 135°).", "The formation energy is relative to tetragonal In, hcp Hf and orthorhombic S₈.", "Another structure of this formula, one built by analogy with a form of InTi₅S₈, in space group Cm, is level with the crystal, and has nearly the same volume.", "The relaxed crystal is itself among the listed phases, one built by analogy with a form of InTi₅S₈.", "No lower state came from starting with parallel or opposed spins."]}, "run_times": {"relaxation_and_ground_state": ["The learned potential PET-MAD, first guess at the structure, which DFT may not use (14 atoms): 20 s on 4 vCPUs (AMD EPYC).", "r²SCAN single point, 3 runs (14 atoms): from 17 s (120 k-points, light settings) to 38 s (40 k-points, spin-polarised) on 4 vCPUs (Intel Xeon), summing to 78 s.", "r²SCAN single point, 8 runs (spin-polarised, light settings): from 9 s (14 atoms, 120 k-points) to 22 s (28 atoms, 60 k-points) on 16 vCPUs, summing to 2.0 min.", "r²SCAN relaxation, 2 runs (14 atoms): 17 s (144 k-points, 7 steps) and 50 s (360 k-points, 4 steps) on 16 vCPUs.", "r²SCAN single point with band energies (14 atoms, 192 k-points, bands at 204 k-points): 32 s on 16 vCPUs (AMD EPYC).", "r²SCAN single point with density of states (14 atoms, 60 k-points, 480-point k-mesh for the density of states): 13 s on 16 vCPUs (AMD EPYC).", "r²SCAN+SOC single point with density of states (14 atoms, 60 k-points, 480-point k-mesh for the density of states): 42 s on 16 vCPUs (AMD EPYC).", "Together these used 79 vCPU-minutes."]}}